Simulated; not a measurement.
{"formula": "Sc12Co6Cu", "space_group": "Im-3", "property": "magnetocrystalline anisotropy and orbital moments", "method": {"name": "r²SCAN with spin–orbit coupling, by second variation with a local stand-in for r²SCAN's exchange–correlation kernel in the spins' response", "program": "dft", "known_error": "We haven't tested its orbital moments against measurements."}, "notes": ["Orbital moments are means over a site's atoms, within atomic spheres, in second variation, and positive where parallel to the atom's spin.", "The finest k-mesh has 125 points, with 193 empty bands and a smearing of 0.1 eV.", "The remaining notes are on the crystal's structure and ground state.", "r²SCAN puts the magnetic metals Cr, Fe and Co too low in energy beside many of their compounds, so one that has been made can seem unstable, most of all where that element is among its competing phases.", "r²SCAN can give a metal moments that are too large, or that the real one lacks, and can choose the wrong order."], "structure": {"cell": {"a": 8.914}, "sites": [["Sc", "24g", 0, 0.195, 0.2939], ["Co", "12e", 0.12, 0, 0.5], ["Cu", "2a", 0, 0, 0]], "relaxed_in": "r²SCAN", "starting_structure": "a calculated one from the Alexandria database"}, "values": {"anisotropy_constant_MJ_per_m3": null, "orbital_moments_μB": {"spins along a": {"Sc": -0.003, "Co": 0.03, "Cu": -0.006}}}, "ground_state": {"method": "r²SCAN", "program": "dft", "energy_above_hull_meV_per_atom": 93, "magnetic_order": "ferrimagnetic"}, "notes_on_the_results": {"notes": ["Spin–orbit coupling is added to the collinear state by second variation. In r²SCAN the spin moments within atomic spheres are Sc 0.17, Co −0.75, Cu 0.15 μB.", "The crystal and its order are cubic, so to second order in the coupling no direction is favoured. The fourth-order constant that is left isn't calculated. In a metal it is usually some hundredths of a MJ/m³, but can be much more where an atom has a large orbital moment."]}, "run_times": {"this_property": ["r²SCAN single point with force-theorem magnetic anisotropy (19 atoms, 5×5×5 k-mesh, spin-polarised): 34 s on 16 vCPUs (AMD EPYC)."]}}